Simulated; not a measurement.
{"material": "amorphous ErYO₃ on GaN", "family": "amorphous insulators on GaN and silicon carbide", "design": {"channel": "GaN", "host": "Y", "guest": "Er", "share": 0.5, "nitrogen": 0}, "what": "one cell of amorphous ErYO₃", "formula": "Er20Y20O60", "method": "Quenched from the melt with the learned potential PET-MAD, which also gave the vibrations, and relaxed with its cell in r²SCAN (our DFT code). The gap with vibrations is from one snapshot, so its difference from the gap at rest is noisy. A gap is at Γ. It passes over one filled level for every 20 anions, and up to as many empty ones that are spread over fewer than ten atoms. The optical permittivity is from r²SCAN in VASP.", "check_against_measurements": {"summary": "Barriers for holes were compared with 18 photoemission values from three groups, mostly of simple oxides on GaN. A change of insulator within one group's values was 0.63 eV off, against 1.03 eV for predicting no change, but among the metal oxides alone it was hardly better than predicting no change. Barriers for electrons failed the same check (1.6 eV off, no better than no change), and oxynitrides, the interface's own dipole and the other properties are unchecked.", "properties": {"barrier for holes": {"bar": "missed, with an error in a change of 0.63 eV, where 0.5 was allowed and predicting no change gives 1.03", "least_change_taken_as_resolved": "0.65 eV"}}, "failed": {"barrier for electrons": "an error in a change of 1.63 eV, against a bar of 0.50 and 1.60 for predicting no change"}}, "known_limit": "Against 12 measured cases on GaN and SiC, ten of this method's conduction edges were within about 0.8 eV, as often high as low. MgO's was about 3 eV too low, and that of an oxide of Al and Ti 1.5 eV too high. So a change in the barrier for electrons between insulators was no better than predicting none. Where our DFT code holds a lanthanide's 4f shell in the core, it uses pslibrary's PAW files with an added f projector. That projector was set by agreement with VASP, so a repeat in VASP isn't wholly independent.", "caveats": ["The learned potential treated Er as Y. DFT has Er with its 4f shell in the core, so the edges leave out any 4f levels.", "By our own rule, a cell is partly crystallised if its cations' strongest Bragg peak is over half a perfect crystal's. Glassy ones have 0.15 to 0.4 of it, and some lie between.", "The hybrid's gaps of these glasses can miss those of real films by about 2 eV either way. Silica's is 9.9 eV against a measured 8.9 (Afanas'ev and Stesmans, 2000), and MgO's barriers on GaN are 2.3 eV for holes and 0.1 for electrons, against a measured 1.2 and 2.8 (Supardan and colleagues, 2019)."], "quench_ps": 13.8, "partly_crystallised": false, "density_g_cm3": 6.646, "optical_permittivity_zz": 3.726, "gap_ev": {"r2scan": 3.652, "hse06": 4.668, "dielectric_dependent_pbe0": 5.564, "dielectric_dependent_pbe0_with_vibrations": 5.264}, "cations": {"Er": {"anions_around": 6.05, "median_bond_angstrom": 2.254}, "Y": {"anions_around": 6.15, "median_bond_angstrom": 2.291}}, "largest_force_left_ev_angstrom": 0.038, "structure_from_learned_potential": {"lattice_angstrom": [[11.628, 0.0, 0.0], [0.0, 11.628, 0.0], [0.0, 0.0, 11.628]], "sites_fractional": [["O", 0.3553, 0.6686, 0.0898], ["Y", 0.412, 0.028, 0.6924], ["O", 0.0335, 0.1954, 0.9945], ["O", 0.5736, 0.4435, 0.5522], ["Er", 0.8903, 0.2803, 0.632], ["Y", 0.4548, 0.534, 0.9968], ["O", 0.833, 0.8581, 0.4042], ["Y", 0.1912, 0.6084, 0.178], ["O", 0.6287, 0.8655, 0.8728], ["O", 0.5062, 0.7008, 0.381], ["Er", 0.7406, 0.3874, 0.8608], ["O", 0.9707, 0.3377, 0.2899], ["Y", 0.7225, 0.868, 0.0411], ["O", 0.7964, 0.2631, 0.9833], ["O", 0.8874, 0.4452, 0.7269], ["Er", 0.2376, 0.8748, 0.4211], ["Er", 0.0352, 0.0672, 0.5325], ["Er", 0.7045, 0.6983, 0.8115], ["O", 0.6192, 0.775, 0.169], ["Er", 0.4071, 0.2615, 0.8782], ["O", 0.8806, 0.1457, 0.4857], ["O", 0.1327, 0.7212, 0.5709], ["Y", 0.456, 0.799, 0.9348], ["Er", 0.4278, 0.7851, 0.2222], ["O", 0.0675, 0.728, 0.1197], ["O", 0.7734, 0.4336, 0.2219], ["O", 0.4126, 0.9093, 0.0779], ["O", 0.6036, 0.9701, 0.6475], ["O", 0.9052, 0.9427, 0.6242], ["Y", 0.8788, 0.0964, 0.0357], ["Y", 0.1723, 0.3056, 0.0526], ["O", 0.0728, 0.4722, 0.0732], ["Er", 0.7487, 0.5436, 0.5879], ["O", 0.5285, 0.5069, 0.1756], ["O", 0.1206, 0.9252, 0.7738], ["O", 0.1019, 0.5357, 0.3324], ["O", 0.0808, 0.6694, 0.8212], ["O", 0.9267, 0.6008, 0.5126], ["O", 0.2627, 0.7222, 0.3204], ["Y", 0.9607, 0.8286, 0.2426], ["Er", 0.2397, 0.5852, 0.4658], ["Er", 0.3284, 0.0589, 0.1351], ["Er", 0.6396, 0.2179, 0.0929], ["O", 0.238, 0.2523, 0.2154], ["O", 0.5714, 0.309, 0.3143], ["O", 0.8695, 0.0092, 0.8691], ["Y", 0.5029, 0.8026, 0.5444], ["O", 0.8431, 0.6795, 0.227], ["Er", 0.9826, 0.6272, 0.9818], ["Y", 0.743, 0.9995, 0.5153], ["O", 0.4167, 0.1691, 0.5402], ["O", 0.2822, 0.1569, 0.7514], ["O", 0.3656, 0.6595, 0.5906], ["O", 0.651, 0.1603, 0.4736], ["O", 0.8741, 0.9358, 0.1328], ["O", 0.6155, 0.6919, 0.6357], ["O", 0.7975, 0.1884, 0.1912], ["Y", 0.9521, 0.7859, 0.5297], ["Er", 0.948, 0.8563, 0.7977], ["O", 0.1582, 0.445, 0.5756], ["O", 0.1622, 0.1934, 0.4688], ["O", 0.336, 0.4469, 0.3574], ["Er", 0.1419, 0.3394, 0.3541], ["O", 0.3654, 0.8877, 0.8068], ["O", 0.4054, 0.3643, 0.7171], ["Y", 0.4977, 0.099, 0.38], ["O", 0.5925, 0.9274, 0.409], ["Er", 0.253, 0.2746, 0.6123], ["Y", 0.2448, 0.7678, 0.7287], ["O", 0.8302, 0.506, 0.9948], ["Y", 0.9005, 0.5185, 0.347], ["O", 0.6514, 0.5181, 0.7666], ["O", 0.6049, 0.6498, 0.9716], ["O", 0.7127, 0.5875, 0.4036], ["Y", 0.1271, 0.1011, 0.8386], ["O", 0.3512, 0.9683, 0.3066], ["O", 0.3371, 0.8992, 0.573], ["Er", 0.6828, 0.0476, 0.8143], ["O", 0.8651, 0.7099, 0.6966], ["Y", 0.5465, 0.5036, 0.3752], ["O", 0.3908, 0.6387, 0.8392], ["O", 0.4724, 0.1583, 0.1808], ["O", 0.0526, 0.1887, 0.6864], ["O", 0.0592, 0.9133, 0.4069], ["O", 0.5241, 0.1495, 0.7905], ["Y", 0.0254, 0.5615, 0.6713], ["Er", 0.4127, 0.3451, 0.2127], ["Y", 0.7036, 0.5821, 0.1234], ["Er", 0.7708, 0.2663, 0.3578], ["O", 0.8248, 0.3894, 0.4913], ["Er", 0.5666, 0.2645, 0.6169], ["O", 0.7334, 0.237, 0.7222], ["O", 0.8469, 0.7565, 0.9401], ["O", 0.3374, 0.3896, 0.0297], ["O", 0.5649, 0.3481, 0.9628], ["Y", 0.4742, 0.5448, 0.6924], ["Er", 0.9008, 0.36, 0.1096], ["O", 0.679, 0.0549, 0.0105], ["Y", 0.6894, 0.7627, 0.3397], ["O", 0.2709, 0.1553, 0.9781]]}, "structure_after_r2scan": {"lattice_angstrom": [[11.377, 0.062, 0.362], [0.062, 11.443, 0.037], [0.362, 0.037, 11.686]], "sites_fractional": [["O", 0.3596, 0.6881, 0.0814], ["Y", 0.4013, 0.0278, 0.7015], ["O", 0.0296, 0.2061, 0.9934], ["O", 0.589, 0.4359, 0.5606], ["Er", 0.8916, 0.2815, 0.6108], ["Y", 0.4621, 0.5358, 0.9982], ["O", 0.8418, 0.863, 0.3973], ["Y", 0.2007, 0.601, 0.1625], ["O", 0.6281, 0.8658, 0.8553], ["O", 0.5066, 0.7042, 0.3889], ["Er", 0.7483, 0.3888, 0.8472], ["O", 0.0212, 0.3206, 0.234], ["Y", 0.6978, 0.8674, 0.0348], ["O", 0.7846, 0.2686, 0.9758], ["O", 0.8669, 0.4502, 0.7055], ["Er", 0.2432, 0.8543, 0.4298], ["Er", 0.0432, 0.0558, 0.5489], ["Er", 0.7014, 0.6884, 0.8186], ["O", 0.6307, 0.7692, 0.1823], ["Er", 0.3975, 0.2547, 0.8822], ["O", 0.8912, 0.1415, 0.4865], ["O", 0.1336, 0.7163, 0.563], ["Y", 0.44, 0.8036, 0.9351], ["Er", 0.4372, 0.776, 0.2222], ["O", 0.0784, 0.7371, 0.1068], ["O", 0.7942, 0.4354, 0.2157], ["O", 0.454, 0.9149, 0.0841], ["O", 0.5964, 0.981, 0.6458], ["O", 0.8792, 0.9406, 0.6284], ["Y", 0.8745, 0.0937, 0.0346], ["Y", 0.1648, 0.3029, 0.0873], ["O", 0.0605, 0.4832, 0.0547], ["Er", 0.755, 0.544, 0.5693], ["O", 0.527, 0.5273, 0.1831], ["O", 0.1052, 0.9401, 0.7157], ["O", 0.1174, 0.5189, 0.3269], ["O", 0.0733, 0.6848, 0.8136], ["O", 0.9308, 0.6052, 0.4978], ["O", 0.2673, 0.7088, 0.3175], ["Y", 0.9655, 0.8358, 0.2309], ["Er", 0.2404, 0.5731, 0.4594], ["Er", 0.3476, 0.0588, 0.1504], ["Er", 0.6351, 0.2105, 0.094], ["O", 0.2614, 0.2365, 0.234], ["O", 0.5848, 0.3312, 0.3026], ["O", 0.9009, 0.0225, 0.8611], ["Y", 0.5092, 0.7965, 0.553], ["O", 0.8594, 0.6781, 0.22], ["Er", 0.9825, 0.6411, 0.9832], ["Y", 0.746, 0.0073, 0.5089], ["O", 0.4091, 0.1673, 0.556], ["O", 0.2684, 0.1623, 0.7696], ["O", 0.363, 0.6503, 0.5901], ["O", 0.6447, 0.168, 0.4658], ["O", 0.8605, 0.9285, 0.1245], ["O", 0.6192, 0.6731, 0.6461], ["O", 0.7932, 0.1883, 0.1868], ["Y", 0.9521, 0.79, 0.524], ["Er", 0.9426, 0.8544, 0.7857], ["O", 0.1498, 0.4408, 0.5759], ["O", 0.167, 0.1844, 0.4815], ["O", 0.3472, 0.4315, 0.3757], ["Er", 0.1508, 0.3237, 0.3603], ["O", 0.3339, 0.8939, 0.8191], ["O", 0.3991, 0.3587, 0.7208], ["Y", 0.487, 0.0828, 0.3954], ["O", 0.5969, 0.9234, 0.4177], ["Er", 0.2451, 0.2733, 0.6218], ["Y", 0.241, 0.7668, 0.721], ["O", 0.8258, 0.5122, 0.9761], ["Y", 0.9189, 0.5184, 0.3294], ["O", 0.6074, 0.5055, 0.8258], ["O", 0.6011, 0.6756, 0.9856], ["O", 0.7162, 0.583, 0.3963], ["Y", 0.094, 0.1036, 0.8315], ["O", 0.3558, 0.9517, 0.3102], ["O", 0.3436, 0.896, 0.5759], ["Er", 0.6862, 0.0471, 0.8028], ["O", 0.8648, 0.7039, 0.6922], ["Y", 0.54, 0.5033, 0.3831], ["O", 0.384, 0.6419, 0.8407], ["O", 0.4883, 0.1485, 0.2105], ["O", 0.0455, 0.2017, 0.6858], ["O", 0.0711, 0.9155, 0.4148], ["O", 0.5212, 0.1467, 0.7984], ["Y", 0.0195, 0.568, 0.6663], ["Er", 0.4213, 0.3471, 0.2111], ["Y", 0.7077, 0.5861, 0.1276], ["Er", 0.7597, 0.2754, 0.3451], ["O", 0.8487, 0.3876, 0.4651], ["Er", 0.5629, 0.2576, 0.621], ["O", 0.7332, 0.2347, 0.7123], ["O", 0.84, 0.7631, 0.9319], ["O", 0.3036, 0.4414, 0.0891], ["O", 0.513, 0.3321, 0.0131], ["Y", 0.4687, 0.5381, 0.6996], ["Er", 0.9048, 0.3625, 0.0836], ["O", 0.681, 0.0569, 0.9956], ["Y", 0.6969, 0.7637, 0.3425], ["O", 0.2868, 0.1643, 0.0087]]}, "run_times": ["r²SCAN and HSE06 on the channel's crystal in our DFT code (4 atoms): 11 s on 16 vCPUs (Intel Xeon).", "melt, quench and vibrations of the glass with PET-MAD, 6 runs (100 atoms): 722 to 1,623 s each on 4 vCPUs (Intel Xeon).", "r²SCAN relaxation of the glass in our DFT code, 6 runs (100 atoms): 269 to 690 s each on 16 vCPUs (Intel Xeon).", "levels of the glass in our DFT code, once with HSE06 and twice with dielectric-dependent PBE0, 6 runs (100 atoms): 216 to 736 s each on 16 vCPUs (AMD EPYC, Intel Xeon).", "melt and quench of the insulator on the channel with PET-MAD, 10 runs (282 atoms): 687 to 2,097 s each on 16 vCPUs (AMD EPYC, Intel Xeon).", "r²SCAN relaxation of the stack in our DFT code, 10 runs (372 atoms): 693 to 1,261 s each on 16 vCPUs (Intel Xeon)."]}